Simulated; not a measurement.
{"formula": "Ca2Ag2Zn3", "space_group": "C2/m", "property": "electric field gradients and quadrupole couplings", "method": {"name": "r²SCAN", "program": "dft", "known_error": "In our tests on 74 crystals, 83 quadrupole couplings of various elements lay typically 10% from the measured ones, and within 25% four times in five, though small ones can be far off."}, "notes": ["The gradients are for atoms at rest. Vzz is the tensor's principal value of largest size. A coupling is the size of eQVzz/h, for the isotope's tabulated quadrupole moment Q (Stone, IAEA, INDC(NDS)-0833, 2021). A site's number counts its element's sites in the structure's order."], "caution": "Some of these results are doubtful; see the notes after them.", "structure": {"cell": {"a": 10.219, "b": 4.566, "c": 6.701, "beta": 112.92}, "sites": [["Ca", "4i", 0.3449, 0, 0.2413], ["Ag", "4i", 0.3669, 0, 0.7758], ["Zn", "2a", 0, 0, 0], ["Zn", "4i", 0.1, 0, 0.4199]], "relaxed_in": "r²SCAN", "starting_structure": "a calculated one from the Alexandria database"}, "values": {"sites": {"Ca": {"Vzz_1e21_V_per_m2": -0.91, "asymmetry": 0.98, "isotope": "43Ca", "quadrupole_coupling_size_MHz": 0.896, "highest_NQR_line_MHz": 0.172}, "Ag": {"Vzz_1e21_V_per_m2": 9.63, "asymmetry": 0.52}, "Zn1": {"Vzz_1e21_V_per_m2": 6.56, "asymmetry": 0.11, "Vzz_axis": "at 70° to its shortest bond (to Zn)", "isotope": "67Zn", "quadrupole_coupling_size_MHz": 19.3, "highest_NQR_line_MHz": 5.79}, "Zn2": {"Vzz_1e21_V_per_m2": 2.09, "asymmetry": 0.71, "Vzz_axis": "at 67° to its shortest bond (to Zn)", "isotope": "67Zn", "quadrupole_coupling_size_MHz": 6.16, "highest_NQR_line_MHz": 1.71}}}, "ground_state": {"method": "r²SCAN", "program": "dft", "energy_above_hull_meV_per_atom": 31, "magnetic_order": "none"}, "notes_on_the_results": {"notes": ["At Ca and Ag, a coarser mesh of k-points may change the gradient by up to a quarter, or by 0.04 × 10²¹ V/m² where it is small.", "Where the asymmetry is near 1, Vzz's sign and axis say little."]}, "run_times": {"this_property": ["r²SCAN single point with electric field gradients, 2 runs (7 atoms): 16 s (1,470 k-points) and 26 s (2,800 k-points) on 16 vCPUs (AMD EPYC)."]}}